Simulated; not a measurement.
{"formula": "Tl2ReBr2F4", "space_group": "C2/m", "property": "magnetic ground state among collinear orders", "method": {"name": "r²SCAN+rVV10", "program": "dft", "known_error": "On insulators without a U in our tests, it told rightly whether a magnet has a net moment or is an antiferromagnet in 124 of 135, missed measured ordered moments by 0.4 μB on average, and gave an order to 9 of 22 that really have none. Its competing phases and elements may have used any of our builds. Put on one zero, their energies agreed within 0.13 meV per atom in nine of ten, but about one magnetic run in fifty ended in another state."}, "notes": ["The moments are spins alone, and a site's is that within a sphere whose radius is about 0.4 of its atom's shortest bond. That holds only a third to three quarters of a 4d or 5d ion's spin.", "The values with spin–orbit coupling rest on a further run, with no atom moved and the spins started along c. All the others leave it out.", "Without a U, the gap in r²SCAN+rVV10 of a compound with moments on an open d shell can be several times too narrow.", "With spin–orbit coupling a gap in r²SCAN+rVV10 is usually too narrow, so it needn't be nearer the real one than the gap without.", "The magnetic orders were compared without spin–orbit coupling, which is strong on Re, and can change which is lowest."], "caution": "Some of these results are doubtful; see the notes after them.", "values": {"magnetic_order": "antiferromagnetic", "kind_of_order_is_decided_in_this_method": true, "net_moment_μB_per_formula_unit": 0.0, "site_moments_μB": {"Re": [1.42, -1.42], "F": [0.08, -0.08]}, "with_spin_orbit": {"sizes_of_spin_moments_μB": {"Re": 1.38}}, "without_it_on_the_same_k_points": {"sizes_of_spin_moments_μB": {"Re": 1.42}}, "list_of_orders": [{"order": "the ground state's order (spins opposed in all of the Re–Re pairs at 4.99 Å, none at 6.40 Å and all at 6.76 Å)", "energy_meV_per_magnetic_atom": -2.8}, {"order": "spins opposed in none of the Re–Re pairs at 4.99 Å, none at 6.40 Å and all at 6.76 Å", "energy_meV_per_magnetic_atom": -2.4}, {"order": "spins opposed in all of the Re–Re pairs at 4.99 Å, all at 6.40 Å and half at 6.76 Å", "energy_meV_per_magnetic_atom": -1.9}, {"order": "spins opposed in none of the Re–Re pairs at 4.99 Å, all at 6.40 Å and half at 6.76 Å", "energy_meV_per_magnetic_atom": -1.9}, {"order": "parallel spins", "energy_meV_per_magnetic_atom": 0}]}, "structure": {"cell": {"a": 11.918, "b": 6.397, "c": 4.992, "beta": 92.5}, "sites": [["Tl", "4i", 0.3736, 0, 0.298], ["Re", "2a", 0, 0, 0], ["Br", "4i", 0.1871, 0, 0.7838], ["F", "8j", 0.0558, 0.2289, 0.2307]], "relaxed_in": "r²SCAN+rVV10", "starting_structure": "a calculated one from the Alexandria database"}, "ground_state": {"method": "r²SCAN+rVV10", "program": "dft", "energy_above_hull_meV_per_atom": 41}, "notes_on_the_results": {"notes": ["By their coarse meshes of k-points, the list's energies can be several meV off.", "Spins are opposed in all of the Re–Re pairs at 4.99 Å and in none at 6.40 Å.", "This is the lowest state found from 11 collinear starts. The list's distances and energies, per Re, are from rougher runs with fewer k-points, on the structure relaxed from parallel spins. With the two compared states relaxed and with the full k-points, this state lies 2.7 meV per Re below parallel spins. The list leaves out further states, from −0.1 up."]}}